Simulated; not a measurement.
{"formula": "Cu3PSe4", "space_group": "I-42m", "property": "point defect", "of": {"defect": "F on Se's site"}, "method": {"name": "HSE06 supercell at one k-point, with the atoms held where r²SCAN left them after a search in PBEsol, and corrected for its size", "program": "VASP 6.6.1, with our DFT code for the band gap and the permittivities, and pydefect 0.10.1 for the correction"}, "notes": ["Only the nearest neighbours are listed, so longer bonds may be left out.", "The remaining notes are on the crystal's structure and ground state.", "r²SCAN puts Cu's and Ag's filled d levels too high, so such a compound's gap is typically 0.6 to 1.1 eV too narrow, and can close."], "caution": "Some of these results are doubtful; see the notes after them.", "structure": {"cell": {"a": 5.497, "c": 10.826}, "sites": [["Cu", "2a", 0, 0, 0], ["Cu", "4d", 0, 0.5, 0.25], ["P", "2b", 0, 0, 0.5], ["Se", "8i", 0.239, 0.239, 0.3767]], "relaxed_in": "r²SCAN", "starting_structure": "a calculated one from the Open Quantum Materials Database"}, "values": {"host_band_gap_eV": 0.95}, "ground_state": {"method": "r²SCAN", "program": "our DFT code", "energy_above_hull_meV_per_atom": 0, "magnetic_order": "none"}, "notes_on_the_results": {"notes": ["Charges from +1 to −1 were calculated, in a supercell of 48 atoms whose images lie 10.2 Å apart. There, at one mean-value k-point, away from Γ, VASP relaxed ten defect structures with PBEsol, and then, with r²SCAN, the best at each charge that the defect held. A relaxation stops, often at its first step in the second functional, once it is predicted to gain under 4 meV more in the first or 8 meV in the second, and that gain is counted. One that runs out of steps may have up to 50 meV left. The size correction (after Kumagai and Oba) uses a static permittivity of 14.1 to 14.2 by axis, from our DFT code's perturbation theory with r²SCAN. That functional gives this crystal a direct gap of only 0.28 eV, so the permittivity is a rough one, from a coarse k-mesh that avoids the points of high symmetry.", "VASP then ran HSE06 on two of the defect's structures and on the perfect cell, with the atoms held. Those are the states that were stable in r²SCAN or might become so, and the hybrid hasn't tested any other charge. The valence-band top is the perfect cell's highest level, moved by r²SCAN's step from its k-point to the true top, and the gap of 1.0 eV is HSE06's by our DFT code.", "As the Fermi level rises through the gap, the defect's charge seems to go from 0 to −1. (0/−1) isn't settled, and came out shallow: no deeper state of its hole was found, and a hydrogen-like model with a calculated band mass of 0.47 free-electron masses binds it by roughly 0.032 eV. No positive state was found to be stable in the gap.", "Counting from the valence-band top, the study from r²SCAN's energies, in the same gap, has (0/−1) shallow, about 0.032 eV from the valence-band top by a hydrogen-like model. Not all of that study's levels are settled.", "At a charge of −1, it has 3 Cu at 2.08 to 2.13 Å, where Se had 1 P at 2.29 Å and 3 Cu at 2.38 to 2.43 Å (of which 1 P is now 2.96 Å away), and lies 0.8 Å off the site.", "In HSE06 some of the charge is in a band at a charge of 0, so that state is left out.", "These further numbers aren't settled. A state at a charge of 0 isn't counted, since some of the charge is in a band. If it is counted, then by HSE06's own states, at 0 and −1, (0/−1) lies 0.12 eV above the valence-band top. The energy of so spread a hole depends on the cell. At its one k-point, the perfect crystal's highest filled level lies 0.13 eV below the valence-band top, and the hole gains up to 0.13 eV by exchange with itself.", "The study in r²SCAN has this doubt. By a count of its electrons it could be a donor, but no run at a positive charge gave a state that is counted. r²SCAN's valence band lies above HSE06's, and may cover a donor level. So any level near that band may be wrong, and a positive charge may be stable.", "Another form of this crystal is 4 meV per atom lower, so this one may be unstable to a distortion that this supercell can't hold."], "on_the_method": {"known_error": "Twenty donors' levels were 0.13 eV from measured ones on average, but the eight deeper than 0.1 eV were 0.3 off and the worst 1.2."}}, "run_times": {"this_property": ["Our DFT code, r²SCAN single point (8 atoms, 75 k-points): 7 s on 4 vCPUs (AMD EPYC).", "Our DFT code, HSE06 single point with band energies (8 atoms, 5×5×5 k-mesh, bands at 3 k-points): 78 s on 16 vCPUs (AMD EPYC).", "Our DFT code, HSE06 single point (8 atoms, 5×5×5 k-mesh): 36 s on 16 vCPUs (AMD EPYC).", "Our DFT code, r²SCAN single point with band energies (8 atoms, 147 k-points, bands at 4 k-points): 11 s on 4 vCPUs (AMD EPYC).", "Our DFT code, r²SCAN DFPT permittivity and Born charges with their ground state (8 atoms, 75 k-points): 13 min on 4 vCPUs (AMD EPYC).", "Our DFT code, r²SCAN DFPT Γ-point phonons with their ground state (8 atoms, 75 k-points): 15 min on 16 vCPUs (AMD EPYC).", "pydefect, finite-size charge corrections, 10 runs: 2 s each on 4 vCPUs, summing to 20 s.", "Its runs, timed or not, include those on the perfect crystal, and the semilocal search for the defect's structures."]}}